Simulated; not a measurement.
{"series": "Ions by the loss of Cl from YCl2X, in the gas", "what_changes": "the ligand X", "about": "These values are gathered from the members' own records, and the series may have further members that aren't given here. A pair of members is compared in the methods that have both. The methods disagree on it if two put it in opposite orders, each by more than any stated margin, and it's otherwise too close to tell if one is within that margin. Signs are counted likewise. A percentage is null where the mean size is within the margin. Agreement between methods doesn't show that they're right.", "quantities": [{"quantity": "the threshold at 0 K of dissociative attachment, with the electron on what is lost, in eV", "methods_and_checks": ["A threshold is the least energy that an electron has to bring for the parts at rest, with no barrier or resonance calculated, and a negative one means that the step gives out energy. Single points in PySCF, in a triple-zeta basis with diffuse functions (quadruple zeta for CCSD(T)), on ωB97X-D3(BJ) structures, with a shared spin–orbit shift and, unless the value is vertical, zero-point energy. A member may never have been made. Each ion has the lowest form that any start reached. Other isomers weren't searched for, and may lie lower. Thresholds of attachment aren't checked against measurements."], "members": [{"member": "e⁻ + YHCl2 → YHCl + Cl⁻ (X = H)", "ωB97M-V": 1.83, "PBE0-D3(BJ)": 1.77, "r²SCAN-D4": 1.78, "B2GP-PLYP-D3(BJ)": 1.82, "CCSD(T)": 1.87}, {"member": "e⁻ + YMeCl2 → YMeCl + Cl⁻ (X = Me)", "ωB97M-V": 1.82, "PBE0-D3(BJ)": 1.73, "r²SCAN-D4": 1.75, "B2GP-PLYP-D3(BJ)": 1.78, "CCSD(T)": 1.84}, {"member": "e⁻ + YEtCl2 → YEtCl + Cl⁻ (X = Et)", "note": "YEtCl2 has 1 further Y–C contact at a bonding distance (2.68 Å) and 1 further Y–H contact at a bonding distance (2.26 Å).", "ωB97M-V": 2.01, "PBE0-D3(BJ)": 1.92, "r²SCAN-D4": 1.96, "B2GP-PLYP-D3(BJ)": 1.97, "CCSD(T)": 2.02}, {"member": "e⁻ + Y(iPr)Cl2 → Y(iPr)Cl + Cl⁻ (X = iPr, isopropyl)", "note": "Y(iPr)Cl2 has 2 further Y–C contacts at a bonding distance (2.76, 2.78 Å) and 2 further Y–H contacts at a bonding distance (2.44, 2.47 Å). Y(iPr)Cl has 2 further Y–C contacts at a bonding distance (2.78 Å) and 2 further Y–H contacts at a bonding distance (2.45 Å).", "ωB97M-V": 1.86, "PBE0-D3(BJ)": 1.78, "r²SCAN-D4": 1.8, "B2GP-PLYP-D3(BJ)": 1.87, "CCSD(T)": 1.86}, {"member": "e⁻ + Y(tBu)Cl2 → Y(tBu)Cl + Cl⁻ (X = tBu, tert-butyl)", "note": "Y(tBu)Cl2 has 1 further Y–C contact at a bonding distance (2.55 Å). Y(tBu)Cl has 2 further Y–C contacts at a bonding distance (2.76, 2.77 Å) and 2 further Y–H contacts at a bonding distance (2.46, 2.48 Å).", "ωB97M-V": 1.87, "PBE0-D3(BJ)": 1.79, "r²SCAN-D4": 1.79, "B2GP-PLYP-D3(BJ)": 1.88, "CCSD(T)": 1.87}, {"member": "e⁻ + Y(vinyl)Cl2 → Y(vinyl)Cl + Cl⁻ (X = vinyl, vinyl)", "note": "Y(vinyl)Cl2 has 1 further Y–C contact at a bonding distance (2.60 Å) and 1 further Y–H contact at a bonding distance (2.30 Å). Y(vinyl)Cl has 1 further Y–C contact at a bonding distance (2.64 Å) and 1 further Y–H contact at a bonding distance (2.36 Å).", "ωB97M-V": 1.83, "PBE0-D3(BJ)": 1.78, "r²SCAN-D4": 1.81, "B2GP-PLYP-D3(BJ)": 1.85, "CCSD(T)": 1.84}, {"member": "e⁻ + YPhCl2 → YPhCl + Cl⁻ (X = Ph)", "note": "YPhCl2 has 1 further Y–C contact at a bonding distance (2.65 Å) and 1 further Y–H contact at a bonding distance (2.36 Å). YPhCl has 1 further Y–C contact at a bonding distance (2.74 Å) and 1 further Y–H contact at a bonding distance (2.49 Å).", "ωB97M-V": 1.82, "PBE0-D3(BJ)": 1.77, "r²SCAN-D4": 1.78, "B2GP-PLYP-D3(BJ)": 1.83, "CCSD(T)": 1.82}, {"member": "e⁻ + Y(SiH3)Cl2 → Y(SiH3)Cl + Cl⁻ (X = SiH3, silyl)", "ωB97M-V": 1.83, "PBE0-D3(BJ)": 1.77, "r²SCAN-D4": 1.78, "B2GP-PLYP-D3(BJ)": 1.79, "CCSD(T)": 1.89}, {"member": "e⁻ + YFCl2 → YFCl + Cl⁻ (X = F)", "ωB97M-V": 1.75, "PBE0-D3(BJ)": 1.7, "r²SCAN-D4": 1.72, "B2GP-PLYP-D3(BJ)": 1.73, "CCSD(T)": 1.76}, {"member": "e⁻ + YCl3 → YCl2 + Cl⁻ (X = Cl)", "ωB97M-V": 1.76, "PBE0-D3(BJ)": 1.72, "r²SCAN-D4": 1.75, "B2GP-PLYP-D3(BJ)": 1.72, "CCSD(T)": 1.78}, {"member": "e⁻ + YCl2Br → YClBr + Cl⁻ (X = Br)", "ωB97M-V": 1.76, "PBE0-D3(BJ)": 1.72, "r²SCAN-D4": 1.76, "B2GP-PLYP-D3(BJ)": 1.71, "CCSD(T)": 1.78}, {"member": "e⁻ + YCl2I → YClI + Cl⁻ (X = I)", "ωB97M-V": 1.78, "PBE0-D3(BJ)": 1.74, "r²SCAN-D4": 1.78, "B2GP-PLYP-D3(BJ)": 1.71, "CCSD(T)": 1.8}, {"member": "e⁻ + YCl2(NCO) → YCl(NCO) + Cl⁻ (X = NCO, isocyanato)", "ωB97M-V": 1.77, "PBE0-D3(BJ)": 1.71, "r²SCAN-D4": 1.74, "B2GP-PLYP-D3(BJ)": 1.73, "CCSD(T)": 1.78}, {"member": "e⁻ + YCl2(NHMe) → YCl(NHMe) + Cl⁻ (X = NHMe, methylamido)", "ωB97M-V": 1.88, "PBE0-D3(BJ)": 1.8, "r²SCAN-D4": 1.83, "B2GP-PLYP-D3(BJ)": 1.84, "CCSD(T)": 1.86}, {"member": "e⁻ + YCl2(NHtBu) → YCl(NHtBu) + Cl⁻ (X = NHtBu, tert-butylamido)", "ωB97M-V": 1.87, "PBE0-D3(BJ)": 1.8, "r²SCAN-D4": 1.83, "B2GP-PLYP-D3(BJ)": 1.84, "CCSD(T)": 1.86}, {"member": "e⁻ + YCl2(NMe2) → YCl(NMe2) + Cl⁻ (X = NMe2, dimethylamido)", "ωB97M-V": 1.89, "PBE0-D3(BJ)": 1.83, "r²SCAN-D4": 1.83, "B2GP-PLYP-D3(BJ)": 1.88, "CCSD(T)": 1.87}, {"member": "e⁻ + YCl2(NEtMe) → YCl(NEtMe) + Cl⁻ (X = NEtMe, ethylmethylamido)", "ωB97M-V": 1.84, "PBE0-D3(BJ)": 1.78, "r²SCAN-D4": 1.78, "B2GP-PLYP-D3(BJ)": 1.85, "CCSD(T)": 1.83}, {"member": "e⁻ + YCl2(NEt2) → YCl(NEt2) + Cl⁻ (X = NEt2, diethylamido)", "note": "YCl2(NEt2) has 2 further Y–C contacts at a bonding distance (2.93, 2.98 Å). YCl(NEt2) has 1 further Y–C contact at a bonding distance (2.87 Å).", "ωB97M-V": 1.87, "PBE0-D3(BJ)": 1.78, "r²SCAN-D4": 1.76, "B2GP-PLYP-D3(BJ)": 1.89, "CCSD(T)": 1.86}, {"member": "e⁻ + YCl2(NiPr2) → YCl(NiPr2) + Cl⁻ (X = NiPr2, diisopropylamido)", "note": "YCl2(NiPr2) has 2 further Y–C contacts at a bonding distance (2.89 Å). YCl(NiPr2) has 1 further Y–C contact at a bonding distance (2.80 Å).", "ωB97M-V": 1.96, "PBE0-D3(BJ)": 1.88, "r²SCAN-D4": 1.85, "B2GP-PLYP-D3(BJ)": 1.98}, {"member": "e⁻ + YCl2(OMe) → YCl(OMe) + Cl⁻ (X = OMe, methoxo)", "ωB97M-V": 1.78, "PBE0-D3(BJ)": 1.69, "r²SCAN-D4": 1.72, "B2GP-PLYP-D3(BJ)": 1.73, "CCSD(T)": 1.77}, {"member": "e⁻ + YCl2(OEt) → YCl(OEt) + Cl⁻ (X = OEt, ethoxo)", "ωB97M-V": 1.78, "PBE0-D3(BJ)": 1.69, "r²SCAN-D4": 1.71, "B2GP-PLYP-D3(BJ)": 1.73, "CCSD(T)": 1.77}, {"member": "e⁻ + YCl2(OiPr) → YCl(OiPr) + Cl⁻ (X = OiPr, isopropoxo)", "ωB97M-V": 1.78, "PBE0-D3(BJ)": 1.68, "r²SCAN-D4": 1.71, "B2GP-PLYP-D3(BJ)": 1.73, "CCSD(T)": 1.77}, {"member": "e⁻ + YCl2(OtBu) → YCl(OtBu) + Cl⁻ (X = OtBu, tert-butoxo)", "ωB97M-V": 1.78, "PBE0-D3(BJ)": 1.69, "r²SCAN-D4": 1.71, "B2GP-PLYP-D3(BJ)": 1.73, "CCSD(T)": 1.77}, {"member": "e⁻ + YCl2(OSiMe3) → YCl(OSiMe3) + Cl⁻ (X = OSiMe3, trimethylsiloxo)", "ωB97M-V": 1.78, "PBE0-D3(BJ)": 1.69, "r²SCAN-D4": 1.71, "B2GP-PLYP-D3(BJ)": 1.72, "CCSD(T)": 1.78}, {"member": "e⁻ + YCl2(SH) → YCl(SH) + Cl⁻ (X = SH, sulfanyl)", "ωB97M-V": 1.83, "PBE0-D3(BJ)": 1.78, "r²SCAN-D4": 1.84, "B2GP-PLYP-D3(BJ)": 1.78, "CCSD(T)": 1.84}, {"member": "e⁻ + YCl2(SMe) → YCl(SMe) + Cl⁻ (X = SMe, methanethiolato)", "ωB97M-V": 1.85, "PBE0-D3(BJ)": 1.78, "r²SCAN-D4": 1.82, "B2GP-PLYP-D3(BJ)": 1.79, "CCSD(T)": 1.86}], "agreement": {"margin": 0.05, "all methods": {"on_each_member's_sign": {"agree": 26, "disagree": 0}, "on_each_pair's_order": {"agree": 103, "disagree": 4, "too_close_to_tell": 218}}, "PBE0-D3(BJ) against ωB97M-V": {"on_each_member's_sign": {"agree": 26, "disagree": 0}, "on_each_pair's_order": {"agree": 140, "disagree": 0, "too_close_to_tell": 185}, "mean_difference": -0.0696, "mean_absolute_difference_as_percent_of_the_mean_size": 3.8, "mean_absolute_difference_in_changes_between_members_as_percent_of_their_mean_size": 32.2}, "r²SCAN-D4 against ωB97M-V": {"on_each_member's_sign": {"agree": 26, "disagree": 0}, "on_each_pair's_order": {"agree": 108, "disagree": 0, "too_close_to_tell": 217}, "mean_difference": -0.0492, "mean_absolute_difference_as_percent_of_the_mean_size": 2.7, "mean_absolute_difference_in_changes_between_members_as_percent_of_their_mean_size": 50.8}, "B2GP-PLYP-D3(BJ) against ωB97M-V": {"on_each_member's_sign": {"agree": 26, "disagree": 0}, "on_each_pair's_order": {"agree": 152, "disagree": 0, "too_close_to_tell": 173}, "mean_difference": -0.0269, "mean_absolute_difference_as_percent_of_the_mean_size": 1.9, "mean_absolute_difference_in_changes_between_members_as_percent_of_their_mean_size": 48.2}, "CCSD(T) against ωB97M-V": {"on_each_member's_sign": {"agree": 25, "disagree": 0}, "on_each_pair's_order": {"agree": 119, "disagree": 0, "too_close_to_tell": 181}, "mean_difference": 0.0052, "mean_absolute_difference_as_percent_of_the_mean_size": 0.8, "mean_absolute_difference_in_changes_between_members_as_percent_of_their_mean_size": 32.4}}}, {"quantity": "the threshold at 0 K of dissociative ionisation, in eV", "methods_and_checks": ["A threshold is the least energy that an electron has to bring for the parts at rest, with no barrier or resonance calculated, and a negative one means that the step gives out energy. Single points in PySCF, in a triple-zeta basis with diffuse functions (quadruple zeta for CCSD(T)), on ωB97X-D3(BJ) structures, with a shared spin–orbit shift and, unless the value is vertical, zero-point energy. A member may never have been made. Each ion has the lowest form that any start reached. Other isomers weren't searched for, and may lie lower. The check that follows covers only the members that are marked as within it. On 16 measured thresholds of dissociative ionisation (of halomethanes, three hydrides and three carbonyls), ωB97M-V is off by a mean of 0.25 eV (2.1%), which passes the limit of 3% that was set beforehand, as do its trends."], "members": [{"member": "e⁻ + YHCl2 → YHCl⁺ + Cl + 2 e⁻ (X = H)", "ωB97M-V": 11.76, "PBE0-D3(BJ)": 11.68, "r²SCAN-D4": 11.72, "B2GP-PLYP-D3(BJ)": 11.74, "CCSD(T)": 11.8}, {"member": "e⁻ + YMeCl2 → YMeCl⁺ + Cl + 2 e⁻ (X = Me)", "ωB97M-V": 11.52, "PBE0-D3(BJ)": 11.4, "r²SCAN-D4": 11.43, "B2GP-PLYP-D3(BJ)": 11.47, "CCSD(T)": 11.56}, {"member": "e⁻ + YEtCl2 → YEtCl⁺ (rearranged) + Cl + 2 e⁻ (X = Et)", "note": "YEtCl2 has 1 further Y–C contact at a bonding distance (2.68 Å) and 1 further Y–H contact at a bonding distance (2.26 Å). YEtCl⁺ has 1 new Y–C contact at a bonding distance (2.61 Å) and 1 new Y–H contact at a bonding distance (2.22 Å). So this value isn't comparable with an intact ion's.", "ωB97M-V": 11.26, "PBE0-D3(BJ)": 11.16, "r²SCAN-D4": 11.19, "B2GP-PLYP-D3(BJ)": 11.27, "CCSD(T)": 11.3}, {"member": "e⁻ + Y(iPr)Cl2 → Y(iPr)Cl⁺ + Cl + 2 e⁻ (X = iPr, isopropyl)", "note": "Y(iPr)Cl2 has 2 further Y–C contacts at a bonding distance (2.76, 2.78 Å) and 2 further Y–H contacts at a bonding distance (2.44, 2.47 Å).", "ωB97M-V": 10.99, "PBE0-D3(BJ)": 10.88, "r²SCAN-D4": 10.94, "B2GP-PLYP-D3(BJ)": 10.99, "CCSD(T)": 11.04}, {"member": "e⁻ + Y(vinyl)Cl2 → Y(vinyl)Cl⁺ + Cl + 2 e⁻ (X = vinyl, vinyl)", "note": "Y(vinyl)Cl2 has 1 further Y–C contact at a bonding distance (2.60 Å) and 1 further Y–H contact at a bonding distance (2.30 Å).", "ωB97M-V": 11.33, "PBE0-D3(BJ)": 11.23, "r²SCAN-D4": 11.27, "B2GP-PLYP-D3(BJ)": 11.34, "CCSD(T)": 11.37}, {"member": "e⁻ + YPhCl2 → YPhCl⁺ + Cl + 2 e⁻ (X = Ph)", "note": "YPhCl2 has 1 further Y–C contact at a bonding distance (2.65 Å) and 1 further Y–H contact at a bonding distance (2.36 Å).", "ωB97M-V": 11.18, "PBE0-D3(BJ)": 11.06, "r²SCAN-D4": 11.09, "B2GP-PLYP-D3(BJ)": 11.17, "CCSD(T)": 11.21}, {"member": "e⁻ + Y(SiH3)Cl2 → Y(SiH3)Cl⁺ + Cl + 2 e⁻ (X = SiH3, silyl)", "ωB97M-V": 11.74, "PBE0-D3(BJ)": 11.62, "r²SCAN-D4": 11.68, "B2GP-PLYP-D3(BJ)": 11.64, "CCSD(T)": 11.79}, {"member": "e⁻ + YFCl2 → YFCl⁺ + Cl + 2 e⁻ (X = F)", "ωB97M-V": 11.82, "PBE0-D3(BJ)": 11.75, "r²SCAN-D4": 11.77, "B2GP-PLYP-D3(BJ)": 11.81, "CCSD(T)": 11.86}, {"member": "e⁻ + YCl3 → YCl2⁺ + Cl + 2 e⁻ (X = Cl)", "ωB97M-V": 11.91, "PBE0-D3(BJ)": 11.81, "r²SCAN-D4": 11.84, "B2GP-PLYP-D3(BJ)": 11.86, "CCSD(T)": 11.94}, {"member": "e⁻ + YCl2Br → YClBr⁺ + Cl + 2 e⁻ (X = Br)", "ωB97M-V": 11.9, "PBE0-D3(BJ)": 11.79, "r²SCAN-D4": 11.82, "B2GP-PLYP-D3(BJ)": 11.82, "CCSD(T)": 11.93}, {"member": "e⁻ + YCl2I → YClI⁺ + Cl + 2 e⁻ (X = I)", "ωB97M-V": 11.88, "PBE0-D3(BJ)": 11.75, "r²SCAN-D4": 11.8, "B2GP-PLYP-D3(BJ)": 11.75, "CCSD(T)": 11.89}, {"member": "e⁻ + YCl2(NCO) → YCl(NCO)⁺ + Cl + 2 e⁻ (X = NCO, isocyanato)", "ωB97M-V": 11.78, "PBE0-D3(BJ)": 11.68, "r²SCAN-D4": 11.7, "B2GP-PLYP-D3(BJ)": 11.74, "CCSD(T)": 11.82}, {"member": "e⁻ + YCl2(NHMe) → YCl(NHMe)⁺ + Cl + 2 e⁻ (X = NHMe, methylamido)", "ωB97M-V": 11.31, "PBE0-D3(BJ)": 11.2, "r²SCAN-D4": 11.22, "B2GP-PLYP-D3(BJ)": 11.27, "CCSD(T)": 11.33}, {"member": "e⁻ + YCl2(NHtBu) → YCl(NHtBu)⁺ (rearranged) + Cl + 2 e⁻ (X = NHtBu, tert-butylamido)", "note": "YCl(NHtBu)⁺ has 1 new Y–C contact at a bonding distance (2.70 Å). So this value isn't comparable with an intact ion's.", "ωB97M-V": 10.94, "PBE0-D3(BJ)": 10.85, "r²SCAN-D4": 10.88, "B2GP-PLYP-D3(BJ)": 10.92, "CCSD(T)": 10.96}, {"member": "e⁻ + YCl2(NMe2) → YCl(NMe2)⁺ + Cl + 2 e⁻ (X = NMe2, dimethylamido)", "ωB97M-V": 11.16, "PBE0-D3(BJ)": 11.06, "r²SCAN-D4": 11.07, "B2GP-PLYP-D3(BJ)": 11.15, "CCSD(T)": 11.18}, {"member": "e⁻ + YCl2(NEtMe) → YCl(NEtMe)⁺ (rearranged) + Cl + 2 e⁻ (X = NEtMe, ethylmethylamido)", "note": "YCl(NEtMe)⁺ has 1 new Y–C contact at a bonding distance (2.72 Å). So this value isn't comparable with an intact ion's.", "ωB97M-V": 10.95, "PBE0-D3(BJ)": 10.86, "r²SCAN-D4": 10.88, "B2GP-PLYP-D3(BJ)": 10.92, "CCSD(T)": 10.95}, {"member": "e⁻ + YCl2(NEt2) → YCl(NEt2)⁺ (rearranged) + Cl + 2 e⁻ (X = NEt2, diethylamido)", "note": "YCl2(NEt2) has 2 further Y–C contacts at a bonding distance (2.93, 2.98 Å). YCl(NEt2)⁺ has 1 new Y–C contact at a bonding distance (2.82 Å). So this value isn't comparable with an intact ion's.", "ωB97M-V": 10.89, "PBE0-D3(BJ)": 10.78, "r²SCAN-D4": 10.81, "B2GP-PLYP-D3(BJ)": 10.88, "CCSD(T)": 10.91}, {"member": "e⁻ + YCl2(NiPr2) → YCl(NiPr2)⁺ (rearranged) + Cl + 2 e⁻ (X = NiPr2, diisopropylamido)", "note": "YCl2(NiPr2) has 2 further Y–C contacts at a bonding distance (2.89 Å). YCl(NiPr2)⁺ has 1 new Y–C contact at a bonding distance (2.79 Å). So this value isn't comparable with an intact ion's.", "ωB97M-V": 10.81, "PBE0-D3(BJ)": 10.68, "r²SCAN-D4": 10.72, "B2GP-PLYP-D3(BJ)": 10.78}, {"member": "e⁻ + YCl2(OMe) → YCl(OMe)⁺ + Cl + 2 e⁻ (X = OMe, methoxo)", "ωB97M-V": 11.3, "PBE0-D3(BJ)": 11.19, "r²SCAN-D4": 11.22, "B2GP-PLYP-D3(BJ)": 11.24, "CCSD(T)": 11.32}, {"member": "e⁻ + YCl2(OEt) → YCl(OEt)⁺ + Cl + 2 e⁻ (X = OEt, ethoxo)", "ωB97M-V": 11.24, "PBE0-D3(BJ)": 11.12, "r²SCAN-D4": 11.15, "B2GP-PLYP-D3(BJ)": 11.18, "CCSD(T)": 11.26}, {"member": "e⁻ + YCl2(OiPr) → YCl(OiPr)⁺ + Cl + 2 e⁻ (X = OiPr, isopropoxo)", "ωB97M-V": 11.21, "PBE0-D3(BJ)": 11.08, "r²SCAN-D4": 11.11, "B2GP-PLYP-D3(BJ)": 11.14, "CCSD(T)": 11.23}, {"member": "e⁻ + YCl2(OtBu) → YCl(OtBu)⁺ + Cl + 2 e⁻ (X = OtBu, tert-butoxo)", "ωB97M-V": 11.18, "PBE0-D3(BJ)": 11.05, "r²SCAN-D4": 11.08, "B2GP-PLYP-D3(BJ)": 11.11, "CCSD(T)": 11.2}, {"member": "e⁻ + YCl2(SH) → YCl(SH)⁺ + Cl + 2 e⁻ (X = SH, sulfanyl)", "ωB97M-V": 11.76, "PBE0-D3(BJ)": 11.63, "r²SCAN-D4": 11.67, "B2GP-PLYP-D3(BJ)": 11.68, "CCSD(T)": 11.79}, {"member": "e⁻ + YCl2(SMe) → YCl(SMe)⁺ + Cl + 2 e⁻ (X = SMe, methanethiolato)", "ωB97M-V": 11.54, "PBE0-D3(BJ)": 11.38, "r²SCAN-D4": 11.41, "B2GP-PLYP-D3(BJ)": 11.43, "CCSD(T)": 11.55}], "agreement": {"margin": 0.05, "all methods": {"on_each_member's_sign": {"agree": 24, "disagree": 0}, "on_each_pair's_order": {"agree": 238, "disagree": 1, "too_close_to_tell": 37}}, "PBE0-D3(BJ) against ωB97M-V": {"on_each_member's_sign": {"agree": 24, "disagree": 0}, "on_each_pair's_order": {"agree": 245, "disagree": 0, "too_close_to_tell": 31}, "mean_difference": -0.111, "mean_absolute_difference_as_percent_of_the_mean_size": 1.0, "mean_absolute_difference_in_changes_between_members_as_percent_of_their_mean_size": 5.2}, "r²SCAN-D4 against ωB97M-V": {"on_each_member's_sign": {"agree": 24, "disagree": 0}, "on_each_pair's_order": {"agree": 244, "disagree": 0, "too_close_to_tell": 32}, "mean_difference": -0.0787, "mean_absolute_difference_as_percent_of_the_mean_size": 0.7, "mean_absolute_difference_in_changes_between_members_as_percent_of_their_mean_size": 5.3}, "B2GP-PLYP-D3(BJ) against ωB97M-V": {"on_each_member's_sign": {"agree": 24, "disagree": 0}, "on_each_pair's_order": {"agree": 239, "disagree": 1, "too_close_to_tell": 36}, "mean_difference": -0.0442, "mean_absolute_difference_as_percent_of_the_mean_size": 0.4, "mean_absolute_difference_in_changes_between_members_as_percent_of_their_mean_size": 10.6}, "CCSD(T) against ωB97M-V": {"on_each_member's_sign": {"agree": 23, "disagree": 0}, "on_each_pair's_order": {"agree": 221, "disagree": 0, "too_close_to_tell": 32}, "mean_difference": 0.0278, "mean_absolute_difference_as_percent_of_the_mean_size": 0.2, "mean_absolute_difference_in_changes_between_members_as_percent_of_their_mean_size": 3.8}}}, {"quantity": "the threshold at 0 K of dissociative attachment, with the electron on what remains, in eV", "methods_and_checks": ["A threshold is the least energy that an electron has to bring for the parts at rest, with no barrier or resonance calculated, and a negative one means that the step gives out energy. Single points in PySCF, in a triple-zeta basis with diffuse functions (quadruple zeta for CCSD(T)), on ωB97X-D3(BJ) structures, with a shared spin–orbit shift and, unless the value is vertical, zero-point energy. A member may never have been made. Each ion has the lowest form that any start reached. Other isomers weren't searched for, and may lie lower. Thresholds of attachment aren't checked against measurements."], "members": [{"member": "e⁻ + YHCl2 → YHCl⁻ + Cl (X = H)", "ωB97M-V": 4.26, "PBE0-D3(BJ)": 4.25, "r²SCAN-D4": 4.42, "B2GP-PLYP-D3(BJ)": 4.2, "CCSD(T)": 4.04}, {"member": "e⁻ + YMeCl2 → YMeCl⁻ + Cl (X = Me)", "ωB97M-V": 4.22, "PBE0-D3(BJ)": 4.2, "r²SCAN-D4": 4.37, "B2GP-PLYP-D3(BJ)": 4.12, "CCSD(T)": 3.98}, {"member": "e⁻ + YEtCl2 → YEtCl⁻ + Cl (X = Et)", "note": "YEtCl2 has 1 further Y–C contact at a bonding distance (2.68 Å) and 1 further Y–H contact at a bonding distance (2.26 Å).", "ωB97M-V": 4.4, "PBE0-D3(BJ)": 4.38, "r²SCAN-D4": 4.58, "B2GP-PLYP-D3(BJ)": 4.31, "CCSD(T)": 4.16}, {"member": "e⁻ + Y(iPr)Cl2 → Y(iPr)Cl⁻ (rearranged) + Cl (X = iPr, isopropyl)", "note": "Y(iPr)Cl2 has 2 further Y–C contacts at a bonding distance (2.76, 2.78 Å) and 2 further Y–H contacts at a bonding distance (2.44, 2.47 Å). Y(iPr)Cl⁻ has 2 stretched or broken Y–H bonds (3.45, 3.46 Å). So this value isn't comparable with an intact ion's.", "ωB97M-V": 4.44, "PBE0-D3(BJ)": 4.42, "r²SCAN-D4": 4.62, "B2GP-PLYP-D3(BJ)": 4.35, "CCSD(T)": 4.18}, {"member": "e⁻ + Y(vinyl)Cl2 → Y(vinyl)Cl⁻ + Cl (X = vinyl, vinyl)", "note": "Y(vinyl)Cl2 has 1 further Y–C contact at a bonding distance (2.60 Å) and 1 further Y–H contact at a bonding distance (2.30 Å).", "ωB97M-V": 4.35, "PBE0-D3(BJ)": 4.37, "r²SCAN-D4": 4.56, "B2GP-PLYP-D3(BJ)": 4.32, "CCSD(T)": 4.13}, {"member": "e⁻ + YPhCl2 → YPhCl⁻ (rearranged) + Cl (X = Ph)", "note": "YPhCl2 has 1 further Y–C contact at a bonding distance (2.65 Å) and 1 further Y–H contact at a bonding distance (2.36 Å). YPhCl⁻ has 1 stretched or broken Y–H bond (3.49 Å). So this value isn't comparable with an intact ion's.", "ωB97M-V": 4.22, "PBE0-D3(BJ)": 4.22, "r²SCAN-D4": 4.44, "B2GP-PLYP-D3(BJ)": 4.13, "CCSD(T)": 3.98}, {"member": "e⁻ + Y(SiH3)Cl2 → Y(SiH3)Cl⁻ + Cl (X = SiH3, silyl)", "ωB97M-V": 3.89, "PBE0-D3(BJ)": 3.95, "r²SCAN-D4": 3.97, "B2GP-PLYP-D3(BJ)": 3.83, "CCSD(T)": 3.73}, {"member": "e⁻ + YFCl2 → YFCl⁻ + Cl (X = F)", "ωB97M-V": 4.0, "PBE0-D3(BJ)": 4.0, "r²SCAN-D4": 4.2, "B2GP-PLYP-D3(BJ)": 3.92, "CCSD(T)": 3.78}, {"member": "e⁻ + YCl3 → YCl2⁻ + Cl (X = Cl)", "ωB97M-V": 3.76, "PBE0-D3(BJ)": 3.88, "r²SCAN-D4": 4.13, "B2GP-PLYP-D3(BJ)": 3.71, "CCSD(T)": 3.66}, {"member": "e⁻ + YCl2Br → YClBr⁻ + Cl (X = Br)", "ωB97M-V": 3.71, "PBE0-D3(BJ)": 3.83, "r²SCAN-D4": 4.09, "B2GP-PLYP-D3(BJ)": 3.65, "CCSD(T)": 3.6}, {"member": "e⁻ + YCl2I → YClI⁻ + Cl (X = I)", "ωB97M-V": 3.64, "PBE0-D3(BJ)": 3.78, "r²SCAN-D4": 4.05, "B2GP-PLYP-D3(BJ)": 3.59, "CCSD(T)": 3.57}, {"member": "e⁻ + YCl2(NCO) → YCl(NCO)⁻ + Cl (X = NCO, isocyanato)", "ωB97M-V": 3.75, "PBE0-D3(BJ)": 3.82, "r²SCAN-D4": 4.07, "B2GP-PLYP-D3(BJ)": 3.68, "CCSD(T)": 3.58}, {"member": "e⁻ + YCl2(NHMe) → YCl(NHMe)⁻ + Cl (X = NHMe, methylamido)", "ωB97M-V": 4.36, "PBE0-D3(BJ)": 4.34, "r²SCAN-D4": 4.53, "B2GP-PLYP-D3(BJ)": 4.28, "CCSD(T)": 4.13}, {"member": "e⁻ + YCl2(NHtBu) → YCl(NHtBu)⁻ + Cl (X = NHtBu, tert-butylamido)", "ωB97M-V": 4.33, "PBE0-D3(BJ)": 4.32, "r²SCAN-D4": 4.48, "B2GP-PLYP-D3(BJ)": 4.26, "CCSD(T)": 4.09}, {"member": "e⁻ + YCl2(NMe2) → YCl(NMe2)⁻ + Cl (X = NMe2, dimethylamido)", "ωB97M-V": 4.4, "PBE0-D3(BJ)": 4.41, "r²SCAN-D4": 4.56, "B2GP-PLYP-D3(BJ)": 4.35, "CCSD(T)": 4.16}, {"member": "e⁻ + YCl2(NEtMe) → YCl(NEtMe)⁻ + Cl (X = NEtMe, ethylmethylamido)", "ωB97M-V": 4.4, "PBE0-D3(BJ)": 4.42, "r²SCAN-D4": 4.56, "B2GP-PLYP-D3(BJ)": 4.37, "CCSD(T)": 4.17}, {"member": "e⁻ + YCl2(NEt2) → YCl(NEt2)⁻ + Cl (X = NEt2, diethylamido)", "note": "YCl2(NEt2) has 2 further Y–C contacts at a bonding distance (2.93, 2.98 Å).", "ωB97M-V": 4.45, "PBE0-D3(BJ)": 4.45, "r²SCAN-D4": 4.59, "B2GP-PLYP-D3(BJ)": 4.43, "CCSD(T)": 4.2}, {"member": "e⁻ + YCl2(NiPr2) → YCl(NiPr2)⁻ (rearranged) + Cl (X = NiPr2, diisopropylamido)", "note": "YCl2(NiPr2) has 2 further Y–C contacts at a bonding distance (2.89 Å). YCl(NiPr2)⁻ has 1 stretched or broken Y–C bond (3.77 Å). So this value isn't comparable with an intact ion's.", "ωB97M-V": 4.56, "PBE0-D3(BJ)": 4.57, "r²SCAN-D4": 4.7, "B2GP-PLYP-D3(BJ)": 4.56}, {"member": "e⁻ + YCl2(OMe) → YCl(OMe)⁻ + Cl (X = OMe, methoxo)", "ωB97M-V": 4.24, "PBE0-D3(BJ)": 4.22, "r²SCAN-D4": 4.41, "B2GP-PLYP-D3(BJ)": 4.16, "CCSD(T)": 4.03}, {"member": "e⁻ + YCl2(OEt) → YCl(OEt)⁻ + Cl (X = OEt, ethoxo)", "ωB97M-V": 4.25, "PBE0-D3(BJ)": 4.22, "r²SCAN-D4": 4.4, "B2GP-PLYP-D3(BJ)": 4.17, "CCSD(T)": 4.03}, {"member": "e⁻ + YCl2(OiPr) → YCl(OiPr)⁻ + Cl (X = OiPr, isopropoxo)", "ωB97M-V": 4.24, "PBE0-D3(BJ)": 4.22, "r²SCAN-D4": 4.4, "B2GP-PLYP-D3(BJ)": 4.16, "CCSD(T)": 4.02}, {"member": "e⁻ + YCl2(OtBu) → YCl(OtBu)⁻ + Cl (X = OtBu, tert-butoxo)", "ωB97M-V": 4.22, "PBE0-D3(BJ)": 4.21, "r²SCAN-D4": 4.38, "B2GP-PLYP-D3(BJ)": 4.15, "CCSD(T)": 4.01}, {"member": "e⁻ + YCl2(SH) → YCl(SH)⁻ + Cl (X = SH, sulfanyl)", "ωB97M-V": 3.87, "PBE0-D3(BJ)": 3.94, "r²SCAN-D4": 4.18, "B2GP-PLYP-D3(BJ)": 3.8, "CCSD(T)": 3.72}, {"member": "e⁻ + YCl2(SMe) → YCl(SMe)⁻ + Cl (X = SMe, methanethiolato)", "ωB97M-V": 4.07, "PBE0-D3(BJ)": 4.12, "r²SCAN-D4": 4.35, "B2GP-PLYP-D3(BJ)": 3.99, "CCSD(T)": 3.87}], "agreement": {"margin": 0.05, "all methods": {"on_each_member's_sign": {"agree": 24, "disagree": 0}, "on_each_pair's_order": {"agree": 213, "disagree": 4, "too_close_to_tell": 59}}, "PBE0-D3(BJ) against ωB97M-V": {"on_each_member's_sign": {"agree": 24, "disagree": 0}, "on_each_pair's_order": {"agree": 228, "disagree": 0, "too_close_to_tell": 48}, "mean_difference": 0.0212, "mean_absolute_difference_as_percent_of_the_mean_size": 0.9, "mean_absolute_difference_in_changes_between_members_as_percent_of_their_mean_size": 17.9}, "r²SCAN-D4 against ωB97M-V": {"on_each_member's_sign": {"agree": 24, "disagree": 0}, "on_each_pair's_order": {"agree": 218, "disagree": 4, "too_close_to_tell": 54}, "mean_difference": 0.209, "mean_absolute_difference_as_percent_of_the_mean_size": 5.0, "mean_absolute_difference_in_changes_between_members_as_percent_of_their_mean_size": 30.8}, "B2GP-PLYP-D3(BJ) against ωB97M-V": {"on_each_member's_sign": {"agree": 24, "disagree": 0}, "on_each_pair's_order": {"agree": 230, "disagree": 0, "too_close_to_tell": 46}, "mean_difference": -0.0642, "mean_absolute_difference_as_percent_of_the_mean_size": 1.5, "mean_absolute_difference_in_changes_between_members_as_percent_of_their_mean_size": 9.1}, "CCSD(T) against ωB97M-V": {"on_each_member's_sign": {"agree": 23, "disagree": 0}, "on_each_pair's_order": {"agree": 203, "disagree": 0, "too_close_to_tell": 50}, "mean_difference": -0.202, "mean_absolute_difference_as_percent_of_the_mean_size": 4.9, "mean_absolute_difference_in_changes_between_members_as_percent_of_their_mean_size": 18.5}}}]}